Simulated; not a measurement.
{"formula": "Mo4Cr2Al3C3", "space_group": "C2/c", "property": "electric field gradients and quadrupole couplings", "method": {"name": "r²SCAN", "program": "dft", "known_error": "In our tests on 74 crystals, none a known magnet or with a U, 83 quadrupole couplings lay typically 10% from the measured ones, but small ones can be far off, and in four salts with nearly degenerate d orbitals Fe's Mössbauer splittings were mostly 1.6 to 3 times too large."}, "notes": ["The gradients are for atoms at rest. Vzz is the tensor's principal value of largest size. A coupling is the size of eQVzz/h, for the isotope's tabulated quadrupole moment Q (Stone, IAEA, INDC(NDS)-0833, 2021). A site's number counts its element's sites in the structure's order.", "The gradients are those of the magnetic state, whose order, uneven filling of the orbitals or slight distortion can give a site a gradient or an asymmetry that the structure's symmetry forbids. Where it makes a site's atoms differ, the largest is given. An NQR line leaves out the hyperfine field of that order, which would split it.", "The remaining notes are on the crystal's structure and ground state.", "r²SCAN puts the magnetic metals Cr, Fe and Co too low in energy beside many of their compounds, so one that has been made can seem unstable, most of all where that element is among its competing phases.", "r²SCAN can give a metal moments that are too large, or that the real one lacks, and can choose the wrong order."], "values": {"sites": {"Mo1": {"Vzz_1e21_V_per_m2": 1.62, "asymmetry": 0.45, "isotope": "95Mo", "quadrupole_coupling_size_MHz": 0.86, "highest_NQR_line_MHz": 0.249}, "Mo2": {"Vzz_1e21_V_per_m2": 1.61, "asymmetry": 0.43, "isotope": "95Mo", "quadrupole_coupling_size_MHz": 0.855, "highest_NQR_line_MHz": 0.248}, "Cr": {"Vzz_1e21_V_per_m2": 1.25, "asymmetry": 0.68, "isotope": "53Cr", "quadrupole_coupling_size_MHz": 4.53, "highest_NQR_line_MHz": 2.43}, "Al1": {"Vzz_1e21_V_per_m2": -3.88, "asymmetry": 0.07, "Vzz_axis": "at 38° to its shortest bond (to Cr)", "isotope": "27Al", "quadrupole_coupling_size_MHz": 13.7, "highest_NQR_line_MHz": 4.12}, "Al2": {"Vzz_1e21_V_per_m2": -3.85, "asymmetry": 0.07, "Vzz_axis": "at 38° to its shortest bond (to Cr)", "isotope": "27Al", "quadrupole_coupling_size_MHz": 13.6, "highest_NQR_line_MHz": 4.09}, "C1": {"Vzz_1e21_V_per_m2": 0.47, "asymmetry": 0.43}, "C2": {"Vzz_1e21_V_per_m2": -0.29, "asymmetry": 0.5}}}, "structure": {"cell": {"a": 8.912, "b": 5.138, "c": 13.697, "beta": 102.64}, "sites": [["Mo", "8f", 0.1128, 0.0827, 0.0881], ["Mo", "8f", 0.2198, 0.0844, 0.4118], ["Cr", "8f", 0.0546, 0.4158, 0.9113], ["Al", "4e", 0, 0.9099, 0.25], ["Al", "8f", 0.1626, 0.4215, 0.25], ["C", "4c", 0.25, 0.25, 0], ["C", "8f", 0.0805, 0.2587, 0.5001]], "relaxed_in": "r²SCAN", "starting_structure": "a calculated one from the Open Quantum Materials Database"}, "ground_state": {"method": "r²SCAN", "program": "dft", "energy_above_hull_meV_per_atom": 58, "magnetic_order": "ferromagnetic"}, "notes_on_the_results": {"notes": ["By Löwdin's projections, Al1's p orbital along the axis of Vzz holds 0.94 electrons, and the two across it 0.66 each on average; Al2's p orbital along the axis of Vzz holds 0.94 electrons, and the two across it 0.66 each on average. These counts move charge from anions to cations, so they compare only between sites with like neighbours, and to about 0.03 electron. In our tests such counts followed large changes of a gradient, but not always those of about 10%.", "At Mo1, Mo2, Cr, C1 and C2, a coarser mesh of k-points may change the gradient by up to a quarter, or by 0.04 × 10²¹ V/m² where it is small."]}, "run_times": {"this_property": ["r²SCAN single point with electric field gradients, 2 runs (24 atoms, spin-polarised): 59 s (300 k-points) and 3.3 min (676 k-points) on 16 vCPUs (Intel Xeon).", "r²SCAN single point (24 atoms, 300 k-points, spin-polarised): 1.8 min on 16 vCPUs (Intel Xeon).", "Together these used 97 vCPU-minutes."]}}